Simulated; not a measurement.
{"series": "The residual resistivity of amorphous Ta–Si–N with about 40 at.% N", "what_changes": "the share of Si, in place of Ta", "about": "These values are gathered from the members' own records, and the series may have further members that aren't given here. A pair of members is compared in the methods that have both. The methods disagree on it if two put it in opposite orders, each by more than any stated margin, and it's otherwise too close to tell if one is within that margin. Signs are counted likewise. A percentage is null where the mean size is within the margin. Agreement between methods doesn't show that they're right.", "quantities": [{"quantity": "the residual resistivity, in µΩ·cm", "methods_and_checks": ["The Kubo–Greenwood formula on plane-wave DFT in VASP, with our own extrapolation from an added scattering rate η to none, in three glasses of about 140 atoms that a learned potential quenched, with their atoms at rest after relaxations by a learned potential and then PBEsol. The cells' scatter leaves a value unsure by several per cent or more, in all the methods alike, so close members' order is unsure. We haven't tested the size of the glass's cell, or the speed of its quench. This method missed its lab check on glasses. r²SCAN (or PBEsol, for one with moments) was off by a factor of 1.5 on average, where our limit for passing is 1.35, against the measured resistivities of 14 amorphous alloys of transition metals with Si, Al or N. It was too low for 12 of them, and sevenfold too low for the richest in Si. It also put two of Ti with Si in the wrong order, among three pairs that differ only in composition. All were of two elements, only one had N, and none had Cu, Ru, Rh, Ir, B, C, O or two transition metals."], "members": [{"member": "12.1 at.% Si", "note": "Its Si atoms have on average 0.2 N within 2.2 Å. So fast a quench keeps much of the melt's chemical order, and a real film may have more such bonds, and another resistivity.", "r²SCAN": 279.0, "PBEsol": 257.0, "LDA": 255.0}, {"member": "24.3 at.% Si", "note": "Above about 300 µΩ·cm, localisation and the functionals' too small gaps matter, so the true value may be far higher. In our lab check, glasses with 65% of Si or more came out too low, by up to sevenfold. Its Si atoms have on average 0.9 N within 2.2 Å. So fast a quench keeps much of the melt's chemical order, and a real film may have more such bonds, and another resistivity.", "r²SCAN": 348.0, "PBEsol": 312.0, "LDA": 310.0}], "agreement": {"margin": 10.0, "all methods": {"on_each_member's_sign": {"agree": 2, "disagree": 0}, "on_each_pair's_order": {"agree": 1, "disagree": 0}}, "PBEsol against r²SCAN": {"on_each_member's_sign": {"agree": 2, "disagree": 0}, "on_each_pair's_order": {"agree": 1, "disagree": 0}, "mean_difference": -29.0, "mean_absolute_difference_as_percent_of_the_mean_size": 9.3, "mean_absolute_difference_in_changes_between_members_as_percent_of_their_mean_size": 20.3}, "LDA against r²SCAN": {"on_each_member's_sign": {"agree": 2, "disagree": 0}, "on_each_pair's_order": {"agree": 1, "disagree": 0}, "mean_difference": -31.0, "mean_absolute_difference_as_percent_of_the_mean_size": 9.9, "mean_absolute_difference_in_changes_between_members_as_percent_of_their_mean_size": 20.3}}}]}